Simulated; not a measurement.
{"formula": "CaAgBi", "space_group": "P6_3mc", "property": "point defect", "of": {"defect": "Sn on Bi's site"}, "method": {"name": "HSE06 supercell at one k-point, with the atoms held where r²SCAN+rVV10 left them after a search in PBEsol, and corrected for its size", "program": "VASP 6.6.1, with our DFT code for the band gap and the permittivities, and pydefect 0.10.1 for the correction", "known_error": "Only two deep acceptors' levels were checked, which were 0.06 and 0.13 eV deeper than measured; those tests had no host whose gap r²SCAN closes."}, "notes": ["Charges from +1 to −1 were calculated, in a supercell of 48 atoms whose images lie 9.7 Å apart. There, at one mean-value k-point, away from Γ, VASP relaxed eight defect structures with PBEsol, and then, with r²SCAN+rVV10, the best at each charge that the defect held. A relaxation stops, often at its first step in the second functional, once it is predicted to gain under 4 meV more in the first or 8 meV in the second, and that gain is counted. One that runs out of steps may have up to 50 meV left. The size correction (after Kumagai and Oba) uses a static permittivity of 27 to 34 by axis, from our DFT code's perturbation theory with r²SCAN. That functional gives this crystal a direct gap of only 0.12 eV, so the permittivity is a rough one, from a coarse k-mesh that avoids the points of high symmetry.", "A shallow level's depth isn't the hybrid's own, since the model takes its mass and permittivity from the study in r²SCAN."], "caution": "Some of these results are doubtful; see the notes after them.", "structure": {"cell": {"a": 4.826, "c": 7.761}, "sites": [["Ca", "2a", 0, 0, 0], ["Ag", "2b", "1/3", "2/3", 0.1828], ["Bi", "2b", "1/3", "2/3", 0.7842]], "relaxed_in": "r²SCAN+rVV10", "starting_structure": "a calculated one from the Materials Project"}, "values": {"host_band_gap_eV": 0.13, "stable_charges": [0, -1], "transition_levels": [{"charges": "0/-1", "above_valence_band_eV": 0.0, "below_conduction_band_eV": 0.13, "kind": "shallow acceptor"}]}, "ground_state": {"method": "r²SCAN+rVV10", "program": "our DFT code", "energy_above_hull_meV_per_atom": 0, "magnetic_order": "none"}, "notes_on_the_results": {"notes": ["VASP then ran HSE06 on two of the defect's structures and on the perfect cell, with the atoms held. Those are the states that were stable in r²SCAN or might become so, and the hybrid hasn't tested any other charge. The valence-band top is the perfect cell's highest level, moved by r²SCAN's step from its k-point to the true top, and the gap of 0.1 eV is HSE06's by our DFT code. Spin–orbit coupling is left out, and may narrow that gap by up to about 1 eV.", "As the Fermi level rises through the gap, the defect's charge goes from 0 to −1. (0/−1) is shallow: no deeper state of its hole was found, and a hydrogen-like model with a calculated band mass of 0.26 free-electron masses binds it by under 0.01 eV. No positive state was found to be stable in the gap.", "Counting from the valence-band top, the study from r²SCAN+rVV10's energies, in the same gap, has (0/−1) shallow, under 0.01 eV from the valence-band top by a hydrogen-like model.", "At a charge of −1, it has 4 Ag at 2.76 to 2.92 Å and 6 Ca at 3.19 to 3.51 Å, where Bi had 4 Ag at 2.90 to 3.09 Å and 6 Ca at 3.25 to 3.55 Å.", "In HSE06 some of the charge is in a band at a charge of 0, so that state is left out.", "These further numbers aren't settled. A state at a charge of 0 isn't counted, since some of the charge is in a band. If it is counted, then by HSE06's own states, at 0 and −1, (0/−1) lies 0.54 eV inside the valence band. The energy of so spread a hole depends on the cell. At its one k-point, the perfect crystal's highest filled level lies 0.82 eV below the valence-band top, and the hole gains up to 0.10 eV by exchange with itself.", "With so narrow a gap in r²SCAN the bands are far from parabolic, so the band mass is rough, and so is a shallow level's depth. Only the nearest neighbours are listed, so longer bonds may be left out.", "The remaining notes are on the crystal's structure and ground state.", "In r²SCAN+rVV10, a gap as narrow as this crystal's is often half the real one, or less.", "Spin–orbit coupling takes the ground state's density of states at the Fermi level from 0.00 to 0.04 per eV per atom."]}, "run_times": {"this_property": ["Our DFT code, r²SCAN single point, 2 runs (6 atoms): 6 s (75 k-points) and 9 s (320 k-points) on 4 vCPUs (AMD EPYC).", "Our DFT code, r²SCAN single point with band energies, 6 runs (6 atoms): from 9 s (196 k-points, bands at 3 k-points) to 20 s (196 k-points, bands at 88 k-points) on 4 vCPUs (AMD EPYC), summing to 73 s.", "Our DFT code, HSE06 single point with band energies, 4 runs (6 atoms, 144 k-points): from 43 s (bands at 2 k-points) to 2.6 min (bands at 13 k-points) on 16 vCPUs (AMD EPYC), summing to 8.4 min.", "Our DFT code, r²SCAN DFPT permittivity and Born charges with their ground state (6 atoms, 75 k-points): 3.6 min on 4 vCPUs (AMD EPYC).", "Our DFT code, r²SCAN DFPT Γ-point phonons with their ground state (6 atoms, 75 k-points): 12 min on 4 vCPUs (AMD EPYC).", "pydefect, finite-size charge corrections, 9 runs: 2 to 3 s each on 4 vCPUs (AMD EPYC), summing to 23 s.", "Its runs, timed or not, include those on the perfect crystal, and the semilocal search for the defect's structures."]}}